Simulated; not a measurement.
{"series": "interstitial O in a stack of amorphous HfO₂ on amorphous In₃GaZn₂O₈, by its depth at interface 2, amorphous In₃GaZn₂O₈ over amorphous HfO₂", "what_changes": "its depth, and with it the local bonds and strain, and the potential of any built-in field, which in a glass is an accident of this small cell", "about": "These values are gathered from the members' own records, and the series may have further members that aren't given here. A pair of members is compared in the methods that have both. The methods disagree on it if two put it in opposite orders, each by more than any stated margin, and it's otherwise too close to tell if one is within that margin. Signs are counted likewise. A percentage is null where the mean size is within the margin. Agreement between methods doesn't show that they're right.", "quantities": [{"quantity": "the formation energy of charge 0, in eV, with atoms exchanged with their elements"}, {"quantity": "the level 0/−2, in eV over the valence edge of amorphous In₃GaZn₂O₈", "methods_and_checks": ["Plane-wave PAW DFT, with waves that fade out about a cutoff of 510 eV and end at 561, the one k-point (¼, ¼, ¼) and 0.01 eV of Gaussian smearing. The meta-GGA r²SCAN and the screened hybrid HSE06 each relaxed all the atoms, at a fixed lattice. Each cell is a periodic stack of 200 to 350 atoms or so, and a charge's images are corrected for in a model of layered dielectrics. Each charge has the lowest form that a search found near that site with the charge kept at the defect. Where a level lies outside the stack's gap, one of its charges is only metastable, and may lie several eV over a form that gives its carrier to the bands. A layer's band edges are calculated apart, in the same functional on a k-mesh, and lined up by the potential at its inner atoms. They are the bulk material's, and lack a thin layer's confinement, though a monolayer's are those of the lone sheet. A crystal's have r²SCAN's shift from spin–orbit coupling, which nothing else has, and a glass's lie in the tails of its bands. Against 10 measured levels of dangling bonds at Si and SiC under SiO₂, HSE06 was 0.58 eV off on average (28% of the gap). That failed our check, as it did no better between like cases than predicting no change. On Si its +1/0 levels were on average 0.31 eV too low (28%), and its 0/−1 levels 0.13 eV too high (12%). On SiC those of a C adatom over a second-layer C, which may not be the measured centre, were 2.01 eV too high (62%). Against 46 measured levels of main-group defects in bulk crystals, placed in the middle of such stacks' channels, HSE06 gave a value for 43, and was 0.13 eV off on average (7% of the gap). That missed our marks, but beat predicting no change between like cases. Against 24 measured levels of transition metals placed likewise, HSE06 was 0.18 eV off on average (13% of the gap). That passed our check. Against 9 measured levels in insulators, which are less surely assigned, HSE06 gave a value for 7, and was 0.54 eV off on average (8% of the insulator's calculated gap), mostly too low. That missed our marks, but beat predicting no change between like cases. Against 36 measured valence offsets at insulators, HSE06 was 0.73 eV off on average (36% of their size), mostly too low. That missed our marks, but beat predicting no change between like cases. HSE06's isotropic hyperfine couplings were a median of 22% from 9 measured ones. That missed our marks, but beat predicting no change between like cases."], "members": [{"member": "in charge 0, 5.1 Å into the amorphous HfO₂ from interface 1, amorphous In₃GaZn₂O₈ under amorphous HfO₂; in charge −2, 5.5 Å into the amorphous HfO₂ from interface 1, amorphous In₃GaZn₂O₈ under amorphous HfO₂ (started beside O254)", "note": "Its own record counts from the other face of amorphous In₃GaZn₂O₈, whose edge differs by +0.57 eV in HSE06. In HSE06's charge −1 the stack has rebonded well beyond the defect, and an atom over 5 Å away has moved by over 1 Å. Its energy and levels include that rearrangement.", "HSE06": 1.72, "TASK": 0.83, "r²SCAN": 0.79}, {"member": "in charge 0, 1.4 Å into the amorphous HfO₂ from interface 2, amorphous In₃GaZn₂O₈ over amorphous HfO₂; in charge −2, 2.1 Å into the amorphous HfO₂ from interface 2, amorphous In₃GaZn₂O₈ over amorphous HfO₂ (started beside O67)", "note": "In HSE06's charge −1 and −2 the added atom has displaced one of the stack's own, which leaves O189 as the interstitial. In HSE06's charge −1 and −2 the atoms that have moved or rebonded reach nearly or right across the cell, so that form may need its own periodic images. ", "HSE06": 1.89, "TASK": 0.75, "r²SCAN": 0.93}, {"member": "in charge 0, 0.5 Å into the amorphous In₃GaZn₂O₈ from interface 2, amorphous In₃GaZn₂O₈ over amorphous HfO₂; in charge −2, 1.4 Å into the amorphous HfO₂ from interface 2, amorphous In₃GaZn₂O₈ over amorphous HfO₂ (started beside O108)", "note": "In charge 0 the atoms ended in different forms in HSE06 and r²SCAN, so part of their difference is one of structure. In HSE06's charge 0 the added atom has displaced one of the stack's own, which leaves O99 as the interstitial. ", "HISS": 2.43, "TASK": 0.95, "r²SCAN": 0.97}, {"member": "in charge 0, 0.6 Å into the amorphous HfO₂ from interface 2, amorphous In₃GaZn₂O₈ over amorphous HfO₂; in charge −2, 0.1 Å into the amorphous HfO₂ from interface 2, amorphous In₃GaZn₂O₈ over amorphous HfO₂ (started beside O186)", "note": "In HSE06's charge −2 the stack has rebonded well beyond the defect, and an atom over 5 Å away has moved by over 1 Å. Its energy and levels include that rearrangement. In HSE06's charge −2 the added atom has pushed one of the stack's own over 2 Å away. The place given is the added atom's, and the trap may lie several Å from it.", "HSE06": 1.8, "HISS": 2.33, "TASK": 0.72, "r²SCAN": 0.83}, {"member": "in charge 0, 0.3 Å into the amorphous In₃GaZn₂O₈ from interface 2, amorphous In₃GaZn₂O₈ over amorphous HfO₂; in charge −2, 0.9 Å into the amorphous HfO₂ from interface 2, amorphous In₃GaZn₂O₈ over amorphous HfO₂ (started beside O62)", "note": "A cell of twice the area moves HSE06's energy of charge −1 by +0.22 eV, so the values aren't converged to better than that."}, {"member": "in charge 0, 4.3 Å into the amorphous In₃GaZn₂O₈ from interface 2, amorphous In₃GaZn₂O₈ over amorphous HfO₂; in charge −2, 4.2 Å into the amorphous In₃GaZn₂O₈ from interface 2, amorphous In₃GaZn₂O₈ over amorphous HfO₂ (started beside O231)", "note": "In HSE06's charge −1 and −2 the stack has rebonded well beyond the defect, and an atom over 5 Å away has moved by over 1 Å. Its energy and levels include that rearrangement. In a cell of twice the area, charge +2 relaxed to other bonds, which is part of its change there. In HSE06's charge −1 and −2 the atoms that have moved or rebonded reach nearly or right across the cell, so that form may need its own periodic images. ", "HSE06": 1.34, "HISS": 1.79, "TASK": 0.37}, {"member": "in charge 0, 5.4 Å into the amorphous In₃GaZn₂O₈ from interface 2, amorphous In₃GaZn₂O₈ over amorphous HfO₂; in charge −2, 4.2 Å into the amorphous In₃GaZn₂O₈ from interface 2, amorphous In₃GaZn₂O₈ over amorphous HfO₂ (started beside O253)", "note": "In HSE06 these atoms have left their sites in the clean stack, by up to 1.7 Å: in charge −1 and −2, O77. The energies and levels of such a charge include that rearrangement. In HSE06's charge −1 and −2 the stack has rebonded well beyond the defect, and an atom over 5 Å away has moved by over 1 Å. Its energy and levels include that rearrangement. In HSE06's charge −1 and −2 the added atom has displaced one of the stack's own, which leaves O77 as the interstitial. In HSE06's charge −1 and −2 the atoms that have moved or rebonded reach nearly or right across the cell, so that form may need its own periodic images. ", "HSE06": 1.29, "TASK": 0.32, "r²SCAN": 0.36}]}, {"quantity": "the level 0/−1, in eV over the valence edge of amorphous In₃GaZn₂O₈", "methods_and_checks": ["Plane-wave PAW DFT, with waves that fade out about a cutoff of 510 eV and end at 561, the one k-point (¼, ¼, ¼) and 0.01 eV of Gaussian smearing. The meta-GGA r²SCAN and the screened hybrid HSE06 each relaxed all the atoms, at a fixed lattice. Each cell is a periodic stack of 200 to 350 atoms or so, and a charge's images are corrected for in a model of layered dielectrics. Each charge has the lowest form that a search found near that site with the charge kept at the defect. Where a level lies outside the stack's gap, one of its charges is only metastable, and may lie several eV over a form that gives its carrier to the bands. A layer's band edges are calculated apart, in the same functional on a k-mesh, and lined up by the potential at its inner atoms. They are the bulk material's, and lack a thin layer's confinement, though a monolayer's are those of the lone sheet. A crystal's have r²SCAN's shift from spin–orbit coupling, which nothing else has, and a glass's lie in the tails of its bands. Against 10 measured levels of dangling bonds at Si and SiC under SiO₂, HSE06 was 0.58 eV off on average (28% of the gap). That failed our check, as it did no better between like cases than predicting no change. On Si its +1/0 levels were on average 0.31 eV too low (28%), and its 0/−1 levels 0.13 eV too high (12%). On SiC those of a C adatom over a second-layer C, which may not be the measured centre, were 2.01 eV too high (62%). Against 46 measured levels of main-group defects in bulk crystals, placed in the middle of such stacks' channels, HSE06 gave a value for 43, and was 0.13 eV off on average (7% of the gap). That missed our marks, but beat predicting no change between like cases. Against 24 measured levels of transition metals placed likewise, HSE06 was 0.18 eV off on average (13% of the gap). That passed our check. Against 9 measured levels in insulators, which are less surely assigned, HSE06 gave a value for 7, and was 0.54 eV off on average (8% of the insulator's calculated gap), mostly too low. That missed our marks, but beat predicting no change between like cases. Against 36 measured valence offsets at insulators, HSE06 was 0.73 eV off on average (36% of their size), mostly too low. That missed our marks, but beat predicting no change between like cases. HSE06's isotropic hyperfine couplings were a median of 22% from 9 measured ones. That missed our marks, but beat predicting no change between like cases."], "members": [{"member": "in charge 0, 5.1 Å into the amorphous HfO₂ from interface 1, amorphous In₃GaZn₂O₈ under amorphous HfO₂; in charge −1, 5.5 Å into the amorphous HfO₂ from interface 1, amorphous In₃GaZn₂O₈ under amorphous HfO₂ (started beside O254)", "note": "In HSE06 these two charges are never the lowest together. Its own record counts from the other face of amorphous In₃GaZn₂O₈, whose edge differs by +0.57 eV in HSE06. In HSE06's charge −1 the stack has rebonded well beyond the defect, and an atom over 5 Å away has moved by over 1 Å. Its energy and levels include that rearrangement.", "HISS": 2.44, "TASK": 0.81, "r²SCAN": 0.75}, {"member": "in charge 0, 1.4 Å into the amorphous HfO₂ from interface 2, amorphous In₃GaZn₂O₈ over amorphous HfO₂; in charge −1, 2.1 Å into the amorphous HfO₂ from interface 2, amorphous In₃GaZn₂O₈ over amorphous HfO₂ (started beside O67)", "note": "In HSE06 these two charges are never the lowest together. In HSE06's charge −1 and −2 the added atom has displaced one of the stack's own, which leaves O189 as the interstitial. In HSE06's charge −1 and −2 the atoms that have moved or rebonded reach nearly or right across the cell, so that form may need its own periodic images. ", "HSE06": 2.72, "HISS": 3.41, "TASK": 1.26, "r²SCAN": 1.45}, {"member": "in charge 0, 0.6 Å into the amorphous HfO₂ from interface 2, amorphous In₃GaZn₂O₈ over amorphous HfO₂; in charge −1, 1.2 Å into the amorphous HfO₂ from interface 2, amorphous In₃GaZn₂O₈ over amorphous HfO₂ (started beside O186)", "note": "In HSE06 these two charges are never the lowest together. In HSE06's charge −2 the stack has rebonded well beyond the defect, and an atom over 5 Å away has moved by over 1 Å. Its energy and levels include that rearrangement. In HSE06's charge −2 the added atom has pushed one of the stack's own over 2 Å away. The place given is the added atom's, and the trap may lie several Å from it.", "HSE06": 2.12, "HISS": 2.71, "r²SCAN": 0.97}, {"member": "in charge 0, 0.5 Å into the amorphous In₃GaZn₂O₈ from interface 2, amorphous In₃GaZn₂O₈ over amorphous HfO₂; in charge −1, 1.2 Å into the amorphous HfO₂ from interface 2, amorphous In₃GaZn₂O₈ over amorphous HfO₂ (started beside O108)", "note": "In HSE06 these two charges are never the lowest together. In charge 0 the atoms ended in different forms in HSE06 and r²SCAN, so part of their difference is one of structure. In HSE06's charge 0 the added atom has displaced one of the stack's own, which leaves O99 as the interstitial. ", "HSE06": 2.25, "HISS": 2.85, "r²SCAN": 1.05}, {"member": "in charge 0, 0.3 Å into the amorphous In₃GaZn₂O₈ from interface 2, amorphous In₃GaZn₂O₈ over amorphous HfO₂; in charge −1, 0.7 Å into the amorphous HfO₂ from interface 2, amorphous In₃GaZn₂O₈ over amorphous HfO₂ (started beside O62)", "note": "In HSE06 these two charges are never the lowest together. A cell of twice the area moves HSE06's energy of charge −1 by +0.22 eV, so the values aren't converged to better than that."}, {"member": "in charge 0, 4.3 Å into the amorphous In₃GaZn₂O₈ from interface 2, amorphous In₃GaZn₂O₈ over amorphous HfO₂; in charge −1, 4.2 Å into the amorphous In₃GaZn₂O₈ from interface 2, amorphous In₃GaZn₂O₈ over amorphous HfO₂ (started beside O231)", "note": "In HSE06 these two charges are never the lowest together. In HSE06's charge −1 and −2 the stack has rebonded well beyond the defect, and an atom over 5 Å away has moved by over 1 Å. Its energy and levels include that rearrangement. In a cell of twice the area, charge +2 relaxed to other bonds, which is part of its change there. In HSE06's charge −1 and −2 the atoms that have moved or rebonded reach nearly or right across the cell, so that form may need its own periodic images. ", "HSE06": 1.82, "HISS": 2.29}, {"member": "in charge 0, 4.3 Å into the amorphous In₃GaZn₂O₈ from interface 2, amorphous In₃GaZn₂O₈ over amorphous HfO₂; in charge −1, 4.2 Å into the amorphous In₃GaZn₂O₈ from interface 2, amorphous In₃GaZn₂O₈ over amorphous HfO₂ (started beside O134)", "note": "In HSE06 these two charges are never the lowest together. In HSE06's charge −1 and −2 the stack has rebonded well beyond the defect, and an atom over 5 Å away has moved by over 1 Å. Its energy and levels include that rearrangement. In HSE06's charge +2 and +1 the added atom has displaced one of the stack's own, which leaves O103 as the interstitial. In HSE06's charge −1 and −2 the atoms that have moved or rebonded reach nearly or right across the cell, so that form may need its own periodic images. ", "HSE06": 1.81, "HISS": 2.29}, {"member": "in charge 0, 5.4 Å into the amorphous In₃GaZn₂O₈ from interface 2, amorphous In₃GaZn₂O₈ over amorphous HfO₂; in charge −1, 4.3 Å into the amorphous In₃GaZn₂O₈ from interface 2, amorphous In₃GaZn₂O₈ over amorphous HfO₂ (started beside O253)", "note": "In HSE06 these two charges are never the lowest together. In HSE06 these atoms have left their sites in the clean stack, by up to 1.7 Å: in charge −1 and −2, O77. The energies and levels of such a charge include that rearrangement. In HSE06's charge −1 and −2 the stack has rebonded well beyond the defect, and an atom over 5 Å away has moved by over 1 Å. Its energy and levels include that rearrangement. In HSE06's charge −1 and −2 the added atom has displaced one of the stack's own, which leaves O77 as the interstitial. In HSE06's charge −1 and −2 the atoms that have moved or rebonded reach nearly or right across the cell, so that form may need its own periodic images. ", "HSE06": 1.65, "HISS": 2.18, "TASK": 0.29, "r²SCAN": 0.33}]}, {"quantity": "the formation energy of charge −2, in eV, with atoms exchanged with their elements and the Fermi level at the valence edge of amorphous In₃GaZn₂O₈"}, {"quantity": "the level −1/−2, in eV over the valence edge of amorphous In₃GaZn₂O₈", "methods_and_checks": ["Plane-wave PAW DFT, with waves that fade out about a cutoff of 510 eV and end at 561, the one k-point (¼, ¼, ¼) and 0.01 eV of Gaussian smearing. The meta-GGA r²SCAN and the screened hybrid HSE06 each relaxed all the atoms, at a fixed lattice. Each cell is a periodic stack of 200 to 350 atoms or so, and a charge's images are corrected for in a model of layered dielectrics. Each charge has the lowest form that a search found near that site with the charge kept at the defect. Where a level lies outside the stack's gap, one of its charges is only metastable, and may lie several eV over a form that gives its carrier to the bands. A layer's band edges are calculated apart, in the same functional on a k-mesh, and lined up by the potential at its inner atoms. They are the bulk material's, and lack a thin layer's confinement, though a monolayer's are those of the lone sheet. A crystal's have r²SCAN's shift from spin–orbit coupling, which nothing else has, and a glass's lie in the tails of its bands. Against 10 measured levels of dangling bonds at Si and SiC under SiO₂, HSE06 was 0.58 eV off on average (28% of the gap). That failed our check, as it did no better between like cases than predicting no change. On Si its +1/0 levels were on average 0.31 eV too low (28%), and its 0/−1 levels 0.13 eV too high (12%). On SiC those of a C adatom over a second-layer C, which may not be the measured centre, were 2.01 eV too high (62%). Against 46 measured levels of main-group defects in bulk crystals, placed in the middle of such stacks' channels, HSE06 gave a value for 43, and was 0.13 eV off on average (7% of the gap). That missed our marks, but beat predicting no change between like cases. Against 24 measured levels of transition metals placed likewise, HSE06 was 0.18 eV off on average (13% of the gap). That passed our check. Against 9 measured levels in insulators, which are less surely assigned, HSE06 gave a value for 7, and was 0.54 eV off on average (8% of the insulator's calculated gap), mostly too low. That missed our marks, but beat predicting no change between like cases. Against 36 measured valence offsets at insulators, HSE06 was 0.73 eV off on average (36% of their size), mostly too low. That missed our marks, but beat predicting no change between like cases. HSE06's isotropic hyperfine couplings were a median of 22% from 9 measured ones. That missed our marks, but beat predicting no change between like cases."], "members": [{"member": "in charge −1, 5.5 Å into the amorphous HfO₂ from interface 1, amorphous In₃GaZn₂O₈ under amorphous HfO₂; in charge −2, 5.5 Å into the amorphous HfO₂ from interface 1, amorphous In₃GaZn₂O₈ under amorphous HfO₂ (started beside O254)", "note": "In HSE06 these two charges are never the lowest together. Its own record counts from the other face of amorphous In₃GaZn₂O₈, whose edge differs by +0.57 eV in HSE06. In HSE06's charge −1 the stack has rebonded well beyond the defect, and an atom over 5 Å away has moved by over 1 Å. Its energy and levels include that rearrangement.", "HSE06": 1.51, "HISS": 1.95, "TASK": 0.85, "r²SCAN": 0.83}, {"member": "in charge −1, 2.1 Å into the amorphous HfO₂ from interface 2, amorphous In₃GaZn₂O₈ over amorphous HfO₂; in charge −2, 2.1 Å into the amorphous HfO₂ from interface 2, amorphous In₃GaZn₂O₈ over amorphous HfO₂ (started beside O67)", "note": "In HSE06 these two charges are never the lowest together. In HSE06's charge −1 and −2 the added atom has displaced one of the stack's own, which leaves O189 as the interstitial. In HSE06's charge −1 and −2 the atoms that have moved or rebonded reach nearly or right across the cell, so that form may need its own periodic images. ", "TASK": 0.23}, {"member": "in charge −1, 1.2 Å into the amorphous HfO₂ from interface 2, amorphous In₃GaZn₂O₈ over amorphous HfO₂; in charge −2, 1.4 Å into the amorphous HfO₂ from interface 2, amorphous In₃GaZn₂O₈ over amorphous HfO₂ (started beside O108)", "note": "In HSE06 these two charges are never the lowest together. In charge 0 the atoms ended in different forms in HSE06 and r²SCAN, so part of their difference is one of structure. In HSE06's charge 0 the added atom has displaced one of the stack's own, which leaves O99 as the interstitial. ", "HSE06": 1.6, "HISS": 2.01, "TASK": 0.83}, {"member": "in charge −1, 0.7 Å into the amorphous HfO₂ from interface 2, amorphous In₃GaZn₂O₈ over amorphous HfO₂; in charge −2, 0.9 Å into the amorphous HfO₂ from interface 2, amorphous In₃GaZn₂O₈ over amorphous HfO₂ (started beside O62)", "note": "In HSE06 these two charges are never the lowest together. A cell of twice the area moves HSE06's energy of charge −1 by +0.22 eV, so the values aren't converged to better than that.", "HSE06": 1.48, "HISS": 1.94}, {"member": "in charge −1, 1.2 Å into the amorphous HfO₂ from interface 2, amorphous In₃GaZn₂O₈ over amorphous HfO₂; in charge −2, 0.1 Å into the amorphous HfO₂ from interface 2, amorphous In₃GaZn₂O₈ over amorphous HfO₂ (started beside O186)", "note": "In HSE06 these two charges are never the lowest together. In HSE06's charge −2 the stack has rebonded well beyond the defect, and an atom over 5 Å away has moved by over 1 Å. Its energy and levels include that rearrangement. In HSE06's charge −2 the added atom has pushed one of the stack's own over 2 Å away. The place given is the added atom's, and the trap may lie several Å from it.", "HSE06": 1.49, "HISS": 1.96, "TASK": 0.54, "r²SCAN": 0.7}, {"member": "in charge −1, 4.2 Å into the amorphous In₃GaZn₂O₈ from interface 2, amorphous In₃GaZn₂O₈ over amorphous HfO₂; in charge −2, 4.2 Å into the amorphous In₃GaZn₂O₈ from interface 2, amorphous In₃GaZn₂O₈ over amorphous HfO₂ (started beside O231)", "note": "In HSE06 these two charges are never the lowest together. In HSE06's charge −1 and −2 the stack has rebonded well beyond the defect, and an atom over 5 Å away has moved by over 1 Å. Its energy and levels include that rearrangement. In a cell of twice the area, charge +2 relaxed to other bonds, which is part of its change there. In HSE06's charge −1 and −2 the atoms that have moved or rebonded reach nearly or right across the cell, so that form may need its own periodic images. ", "HSE06": 0.87, "HISS": 1.29, "r²SCAN": 0.26}, {"member": "in charge −1, 4.2 Å into the amorphous In₃GaZn₂O₈ from interface 2, amorphous In₃GaZn₂O₈ over amorphous HfO₂; in charge −2, 4.2 Å into the amorphous In₃GaZn₂O₈ from interface 2, amorphous In₃GaZn₂O₈ over amorphous HfO₂ (started beside O134)", "note": "In HSE06 these two charges are never the lowest together. In HSE06's charge −1 and −2 the stack has rebonded well beyond the defect, and an atom over 5 Å away has moved by over 1 Å. Its energy and levels include that rearrangement. In HSE06's charge +2 and +1 the added atom has displaced one of the stack's own, which leaves O103 as the interstitial. In HSE06's charge −1 and −2 the atoms that have moved or rebonded reach nearly or right across the cell, so that form may need its own periodic images. ", "HSE06": 0.87, "HISS": 1.29, "r²SCAN": 0.25}, {"member": "in charge −1, 4.3 Å into the amorphous In₃GaZn₂O₈ from interface 2, amorphous In₃GaZn₂O₈ over amorphous HfO₂; in charge −2, 4.2 Å into the amorphous In₃GaZn₂O₈ from interface 2, amorphous In₃GaZn₂O₈ over amorphous HfO₂ (started beside O253)", "note": "In HSE06 these two charges are never the lowest together. In HSE06 these atoms have left their sites in the clean stack, by up to 1.7 Å: in charge −1 and −2, O77. The energies and levels of such a charge include that rearrangement. In HSE06's charge −1 and −2 the stack has rebonded well beyond the defect, and an atom over 5 Å away has moved by over 1 Å. Its energy and levels include that rearrangement. In HSE06's charge −1 and −2 the added atom has displaced one of the stack's own, which leaves O77 as the interstitial. In HSE06's charge −1 and −2 the atoms that have moved or rebonded reach nearly or right across the cell, so that form may need its own periodic images. ", "HSE06": 0.93, "HISS": 1.28, "TASK": 0.35, "r²SCAN": 0.4}]}, {"quantity": "the formation energy of charge −1, in eV, with atoms exchanged with their elements and the Fermi level at the valence edge of amorphous In₃GaZn₂O₈"}, {"quantity": "the formation energy of charge +2, in eV, with atoms exchanged with their elements and the Fermi level at the valence edge of amorphous In₃GaZn₂O₈"}, {"quantity": "the level +2/+1, in eV over the valence edge of amorphous In₃GaZn₂O₈", "methods_and_checks": ["Plane-wave PAW DFT, with waves that fade out about a cutoff of 510 eV and end at 561, the one k-point (¼, ¼, ¼) and 0.01 eV of Gaussian smearing. The meta-GGA r²SCAN and the screened hybrid HSE06 each relaxed all the atoms, at a fixed lattice. Each cell is a periodic stack of 200 to 350 atoms or so, and a charge's images are corrected for in a model of layered dielectrics. Each charge has the lowest form that a search found near that site with the charge kept at the defect. Where a level lies outside the stack's gap, one of its charges is only metastable, and may lie several eV over a form that gives its carrier to the bands. A layer's band edges are calculated apart, in the same functional on a k-mesh, and lined up by the potential at its inner atoms. They are the bulk material's, and lack a thin layer's confinement, though a monolayer's are those of the lone sheet. A crystal's have r²SCAN's shift from spin–orbit coupling, which nothing else has, and a glass's lie in the tails of its bands. Against 10 measured levels of dangling bonds at Si and SiC under SiO₂, HSE06 was 0.58 eV off on average (28% of the gap). That failed our check, as it did no better between like cases than predicting no change. On Si its +1/0 levels were on average 0.31 eV too low (28%), and its 0/−1 levels 0.13 eV too high (12%). On SiC those of a C adatom over a second-layer C, which may not be the measured centre, were 2.01 eV too high (62%). Against 46 measured levels of main-group defects in bulk crystals, placed in the middle of such stacks' channels, HSE06 gave a value for 43, and was 0.13 eV off on average (7% of the gap). That missed our marks, but beat predicting no change between like cases. Against 24 measured levels of transition metals placed likewise, HSE06 was 0.18 eV off on average (13% of the gap). That passed our check. Against 9 measured levels in insulators, which are less surely assigned, HSE06 gave a value for 7, and was 0.54 eV off on average (8% of the insulator's calculated gap), mostly too low. That missed our marks, but beat predicting no change between like cases. Against 36 measured valence offsets at insulators, HSE06 was 0.73 eV off on average (36% of their size), mostly too low. That missed our marks, but beat predicting no change between like cases. HSE06's isotropic hyperfine couplings were a median of 22% from 9 measured ones. That missed our marks, but beat predicting no change between like cases."], "members": [{"member": "in charge +2, 2.1 Å into the amorphous In₃GaZn₂O₈ from interface 2, amorphous In₃GaZn₂O₈ over amorphous HfO₂; in charge +1, 2.5 Å into the amorphous In₃GaZn₂O₈ from interface 2, amorphous In₃GaZn₂O₈ over amorphous HfO₂ (started beside O231)", "note": "In HSE06 these two charges are never the lowest together. In HSE06's charge −1 and −2 the stack has rebonded well beyond the defect, and an atom over 5 Å away has moved by over 1 Å. Its energy and levels include that rearrangement. In a cell of twice the area, charge +2 relaxed to other bonds, which is part of its change there. In HSE06's charge −1 and −2 the atoms that have moved or rebonded reach nearly or right across the cell, so that form may need its own periodic images. ", "HSE06": 1.1, "HISS": 1.53, "TASK": -0.1}, {"member": "in charge +2, 5.3 Å into the amorphous In₃GaZn₂O₈ from interface 2, amorphous In₃GaZn₂O₈ over amorphous HfO₂; in charge +1, 5.3 Å into the amorphous In₃GaZn₂O₈ from interface 2, amorphous In₃GaZn₂O₈ over amorphous HfO₂ (started beside O134)", "note": "In HSE06's charge −1 and −2 the stack has rebonded well beyond the defect, and an atom over 5 Å away has moved by over 1 Å. Its energy and levels include that rearrangement. In HSE06's charge +2 and +1 the added atom has displaced one of the stack's own, which leaves O103 as the interstitial. In HSE06's charge −1 and −2 the atoms that have moved or rebonded reach nearly or right across the cell, so that form may need its own periodic images. ", "HSE06": 0.7, "HISS": 1.0, "TASK": 0.13, "r²SCAN": 0.07}, {"member": "in charge +2, 6.9 Å into the amorphous In₃GaZn₂O₈ from interface 2, amorphous In₃GaZn₂O₈ over amorphous HfO₂; in charge +1, 6.9 Å into the amorphous In₃GaZn₂O₈ from interface 2, amorphous In₃GaZn₂O₈ over amorphous HfO₂ (started beside O253)", "note": "In HSE06 these two charges are never the lowest together. In HSE06 these atoms have left their sites in the clean stack, by up to 1.7 Å: in charge −1 and −2, O77. The energies and levels of such a charge include that rearrangement. In HSE06's charge −1 and −2 the stack has rebonded well beyond the defect, and an atom over 5 Å away has moved by over 1 Å. Its energy and levels include that rearrangement. In HSE06's charge −1 and −2 the added atom has displaced one of the stack's own, which leaves O77 as the interstitial. In HSE06's charge −1 and −2 the atoms that have moved or rebonded reach nearly or right across the cell, so that form may need its own periodic images. ", "HSE06": 0.97, "HISS": 1.29, "TASK": -0.18, "r²SCAN": 0.04}], "agreement": {"margin": 0.05, "HISS against HSE06": {"on_each_member's_sign": {"agree": 3, "disagree": 0}, "on_each_pair's_order": {"agree": 3, "disagree": 0}, "mean_difference": 0.35, "mean_absolute_difference_as_percent_of_the_mean_size": 37.9, "mean_absolute_difference_in_changes_between_members_as_percent_of_their_mean_size": 32.5}, "TASK against HSE06": {"on_each_member's_sign": {"agree": 1, "disagree": 2}, "on_each_pair's_order": {"agree": 1, "disagree": 2}, "mean_difference": -0.973, "mean_absolute_difference_as_percent_of_the_mean_size": 105.4, "mean_absolute_difference_in_changes_between_members_as_percent_of_their_mean_size": 157.5}, "r²SCAN against HSE06": {"on_each_member's_sign": {"agree": 1, "disagree": 0, "too_close_to_tell": 1}, "on_each_pair's_order": {"agree": 0, "disagree": 0, "too_close_to_tell": 1}, "mean_difference": -0.78, "mean_absolute_difference_as_percent_of_the_mean_size": 93.4, "mean_absolute_difference_in_changes_between_members_as_percent_of_their_mean_size": 111.1}}}, {"quantity": "the formation energy of charge +1, in eV, with atoms exchanged with their elements and the Fermi level at the valence edge of amorphous In₃GaZn₂O₈"}, {"quantity": "the level +2/0, in eV over the valence edge of amorphous In₃GaZn₂O₈", "methods_and_checks": ["Plane-wave PAW DFT, with waves that fade out about a cutoff of 510 eV and end at 561, the one k-point (¼, ¼, ¼) and 0.01 eV of Gaussian smearing. The meta-GGA r²SCAN and the screened hybrid HSE06 each relaxed all the atoms, at a fixed lattice. Each cell is a periodic stack of 200 to 350 atoms or so, and a charge's images are corrected for in a model of layered dielectrics. Each charge has the lowest form that a search found near that site with the charge kept at the defect. Where a level lies outside the stack's gap, one of its charges is only metastable, and may lie several eV over a form that gives its carrier to the bands. A layer's band edges are calculated apart, in the same functional on a k-mesh, and lined up by the potential at its inner atoms. They are the bulk material's, and lack a thin layer's confinement, though a monolayer's are those of the lone sheet. A crystal's have r²SCAN's shift from spin–orbit coupling, which nothing else has, and a glass's lie in the tails of its bands. Against 10 measured levels of dangling bonds at Si and SiC under SiO₂, HSE06 was 0.58 eV off on average (28% of the gap). That failed our check, as it did no better between like cases than predicting no change. On Si its +1/0 levels were on average 0.31 eV too low (28%), and its 0/−1 levels 0.13 eV too high (12%). On SiC those of a C adatom over a second-layer C, which may not be the measured centre, were 2.01 eV too high (62%). Against 46 measured levels of main-group defects in bulk crystals, placed in the middle of such stacks' channels, HSE06 gave a value for 43, and was 0.13 eV off on average (7% of the gap). That missed our marks, but beat predicting no change between like cases. Against 24 measured levels of transition metals placed likewise, HSE06 was 0.18 eV off on average (13% of the gap). That passed our check. Against 9 measured levels in insulators, which are less surely assigned, HSE06 gave a value for 7, and was 0.54 eV off on average (8% of the insulator's calculated gap), mostly too low. That missed our marks, but beat predicting no change between like cases. Against 36 measured valence offsets at insulators, HSE06 was 0.73 eV off on average (36% of their size), mostly too low. That missed our marks, but beat predicting no change between like cases. HSE06's isotropic hyperfine couplings were a median of 22% from 9 measured ones. That missed our marks, but beat predicting no change between like cases."], "members": [{"member": "in charge +2, 2.1 Å into the amorphous In₃GaZn₂O₈ from interface 2, amorphous In₃GaZn₂O₈ over amorphous HfO₂; in charge 0, 4.3 Å into the amorphous In₃GaZn₂O₈ from interface 2, amorphous In₃GaZn₂O₈ over amorphous HfO₂ (started beside O231)", "note": "In HSE06's charge −1 and −2 the stack has rebonded well beyond the defect, and an atom over 5 Å away has moved by over 1 Å. Its energy and levels include that rearrangement. In a cell of twice the area, charge +2 relaxed to other bonds, which is part of its change there. In HSE06's charge −1 and −2 the atoms that have moved or rebonded reach nearly or right across the cell, so that form may need its own periodic images. ", "HSE06": 0.71, "HISS": 1.13, "TASK": -0.39}, {"member": "in charge +2, 6.9 Å into the amorphous In₃GaZn₂O₈ from interface 2, amorphous In₃GaZn₂O₈ over amorphous HfO₂; in charge 0, 5.4 Å into the amorphous In₃GaZn₂O₈ from interface 2, amorphous In₃GaZn₂O₈ over amorphous HfO₂ (started beside O253)", "note": "In HSE06 these atoms have left their sites in the clean stack, by up to 1.7 Å: in charge −1 and −2, O77. The energies and levels of such a charge include that rearrangement. In HSE06's charge −1 and −2 the stack has rebonded well beyond the defect, and an atom over 5 Å away has moved by over 1 Å. Its energy and levels include that rearrangement. In HSE06's charge −1 and −2 the added atom has displaced one of the stack's own, which leaves O77 as the interstitial. In HSE06's charge −1 and −2 the atoms that have moved or rebonded reach nearly or right across the cell, so that form may need its own periodic images. ", "HSE06": 0.8, "HISS": 1.14, "TASK": -0.29, "r²SCAN": -0.09}], "agreement": {"margin": 0.05, "HISS against HSE06": {"on_each_member's_sign": {"agree": 2, "disagree": 0}, "on_each_pair's_order": {"agree": 0, "disagree": 0, "too_close_to_tell": 1}, "mean_difference": 0.38, "mean_absolute_difference_as_percent_of_the_mean_size": 50.3, "mean_absolute_difference_in_changes_between_members_as_percent_of_their_mean_size": 88.9}, "TASK against HSE06": {"on_each_member's_sign": {"agree": 0, "disagree": 2}, "on_each_pair's_order": {"agree": 1, "disagree": 0}, "mean_difference": -1.1, "mean_absolute_difference_as_percent_of_the_mean_size": 145.0, "mean_absolute_difference_in_changes_between_members_as_percent_of_their_mean_size": 11.1}}}, {"quantity": "the level +1/0, in eV over the valence edge of amorphous In₃GaZn₂O₈", "methods_and_checks": ["Plane-wave PAW DFT, with waves that fade out about a cutoff of 510 eV and end at 561, the one k-point (¼, ¼, ¼) and 0.01 eV of Gaussian smearing. The meta-GGA r²SCAN and the screened hybrid HSE06 each relaxed all the atoms, at a fixed lattice. Each cell is a periodic stack of 200 to 350 atoms or so, and a charge's images are corrected for in a model of layered dielectrics. Each charge has the lowest form that a search found near that site with the charge kept at the defect. Where a level lies outside the stack's gap, one of its charges is only metastable, and may lie several eV over a form that gives its carrier to the bands. A layer's band edges are calculated apart, in the same functional on a k-mesh, and lined up by the potential at its inner atoms. They are the bulk material's, and lack a thin layer's confinement, though a monolayer's are those of the lone sheet. A crystal's have r²SCAN's shift from spin–orbit coupling, which nothing else has, and a glass's lie in the tails of its bands. Against 10 measured levels of dangling bonds at Si and SiC under SiO₂, HSE06 was 0.58 eV off on average (28% of the gap). That failed our check, as it did no better between like cases than predicting no change. On Si its +1/0 levels were on average 0.31 eV too low (28%), and its 0/−1 levels 0.13 eV too high (12%). On SiC those of a C adatom over a second-layer C, which may not be the measured centre, were 2.01 eV too high (62%). Against 46 measured levels of main-group defects in bulk crystals, placed in the middle of such stacks' channels, HSE06 gave a value for 43, and was 0.13 eV off on average (7% of the gap). That missed our marks, but beat predicting no change between like cases. Against 24 measured levels of transition metals placed likewise, HSE06 was 0.18 eV off on average (13% of the gap). That passed our check. Against 9 measured levels in insulators, which are less surely assigned, HSE06 gave a value for 7, and was 0.54 eV off on average (8% of the insulator's calculated gap), mostly too low. That missed our marks, but beat predicting no change between like cases. Against 36 measured valence offsets at insulators, HSE06 was 0.73 eV off on average (36% of their size), mostly too low. That missed our marks, but beat predicting no change between like cases. HSE06's isotropic hyperfine couplings were a median of 22% from 9 measured ones. That missed our marks, but beat predicting no change between like cases."], "members": [{"member": "in charge +1, 2.5 Å into the amorphous In₃GaZn₂O₈ from interface 2, amorphous In₃GaZn₂O₈ over amorphous HfO₂; in charge 0, 4.3 Å into the amorphous In₃GaZn₂O₈ from interface 2, amorphous In₃GaZn₂O₈ over amorphous HfO₂ (started beside O231)", "note": "In HSE06 these two charges are never the lowest together. In HSE06's charge −1 and −2 the stack has rebonded well beyond the defect, and an atom over 5 Å away has moved by over 1 Å. Its energy and levels include that rearrangement. In a cell of twice the area, charge +2 relaxed to other bonds, which is part of its change there. In HSE06's charge −1 and −2 the atoms that have moved or rebonded reach nearly or right across the cell, so that form may need its own periodic images. ", "HSE06": 0.32, "HISS": 0.73, "TASK": -0.68, "r²SCAN": -0.44}, {"member": "in charge +1, 5.3 Å into the amorphous In₃GaZn₂O₈ from interface 2, amorphous In₃GaZn₂O₈ over amorphous HfO₂; in charge 0, 4.3 Å into the amorphous In₃GaZn₂O₈ from interface 2, amorphous In₃GaZn₂O₈ over amorphous HfO₂ (started beside O134)", "note": "In HSE06 these two charges are never the lowest together. In HSE06's charge −1 and −2 the stack has rebonded well beyond the defect, and an atom over 5 Å away has moved by over 1 Å. Its energy and levels include that rearrangement. In HSE06's charge +2 and +1 the added atom has displaced one of the stack's own, which leaves O103 as the interstitial. In HSE06's charge −1 and −2 the atoms that have moved or rebonded reach nearly or right across the cell, so that form may need its own periodic images. ", "HISS": 1.84, "TASK": 0.45, "r²SCAN": 0.46}, {"member": "in charge +1, 6.9 Å into the amorphous In₃GaZn₂O₈ from interface 2, amorphous In₃GaZn₂O₈ over amorphous HfO₂; in charge 0, 5.4 Å into the amorphous In₃GaZn₂O₈ from interface 2, amorphous In₃GaZn₂O₈ over amorphous HfO₂ (started beside O253)", "note": "In HSE06 these two charges are never the lowest together. In HSE06 these atoms have left their sites in the clean stack, by up to 1.7 Å: in charge −1 and −2, O77. The energies and levels of such a charge include that rearrangement. In HSE06's charge −1 and −2 the stack has rebonded well beyond the defect, and an atom over 5 Å away has moved by over 1 Å. Its energy and levels include that rearrangement. In HSE06's charge −1 and −2 the added atom has displaced one of the stack's own, which leaves O77 as the interstitial. In HSE06's charge −1 and −2 the atoms that have moved or rebonded reach nearly or right across the cell, so that form may need its own periodic images. ", "HSE06": 0.62, "HISS": 1.0, "TASK": -0.4, "r²SCAN": -0.22}]}]}